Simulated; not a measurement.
{"step": "Hf(MeCp)* → Hf(cyclo[C(CH2)CHCHCHCH])* + H*", "abbreviations": {"MeCp": "methylcyclopentadienyl, C6H7"}, "face": "HfSi(210)", "about": "Part of a network of reactions for the thermal atomic layer deposition of HfSi on itself. The slab was cut from the crystal at rev-vdW-DF2's lattice (a = 6.878, b = 3.778, c = 5.234 Å), and is 6.0 Å thick, with its lowest 42% of atoms held and Si outermost. In rev-vdW-DF2 it had the lowest surface energy of 39 endings of 9 low-index faces that aren't polar, each in its smallest cell, at chemical potentials midway between those of the film's equilibria with its two neighbouring solids. In rev-vdW-DF2's tests of this slab with Cl, CO and an adatom, a finer k-mesh than the energies' moved an energy of adsorption by up to 0.004 eV (0.2%), a wider cell (where the site was the same) by 0.009 eV (0.5%), and more held layers by 0.07 eV (4.1%), where the percentages are of those energies' mean size.", "method": "Plane-wave PAW DFT in our DFT code. rev-vdW-DF2 made the structures and vibrations, from starts that learned potentials proposed, and r²SCAN+rVV10, optB88-vdW and RPBE are single points on those structures. optB88-vdW is close kin to rev-vdW-DF2, so their agreement shows little, and RPBE has no dispersion, so it binds large fragments too weakly. A star marks what is adsorbed. Each fragment is alone in its cell on a clean face, where a film that grows is crowded and rough. Energies are electronic, with no zero-point energy unless they say so. The slab is Hf24Si24, with its lowest 20 atoms held, in a cell of 1.07 nm² by 25 Å, with a dipole correction. Its k-mesh is 2×2 shifted for structures and 3×3 for energies, which are extrapolated from a Gaussian smearing of 0.2 eV. Each energy had a search for lower electronic states. rev-vdW-DF2's also tested for a magnet, and the other methods have spin only where it found one. Wavenumbers are with the slab held still, so by the reduced mass the stretch of a bond to one of its atoms is too low, by up to about half where that atom is much the lighter. Reactants and products are each at their lowest found, and apart, from runs that aren't among those timed here. Atoms count as bonded within 1.22 times the sum of their covalent radii plus 0.1 Å, and hollows of different stacking aren't told apart.", "search": "The learned potential PET-MAD began 18 scans and 40 guesses with the bonds half made, and refined the lowest, which it also tried at 24 other places. Another learned potential climbed from 32 copies of the lowest tops. DFT tried 4 of the lowest paths, and a lower one may exist. Moves between sites and conformers are taken to be faster than the step. One calculator jumped between all these structures, which is the likely cause of any warning on its trajectory's energy.", "known_errors": ["Against 15 barriers of small molecules on Ru, Rh, Ir and NiAl, derived from measurements (three are those of functionals that match molecular beams, one of them RPBE), the mean absolute error was 0.41 eV (46% of the mean size) in rev-vdW-DF2, 0.50 (55%) in r²SCAN+rVV10, 0.35 (39%) in optB88-vdW and 0.16 (18%) in RPBE. On average rev-vdW-DF2 put the 7 from the gas 0.56 eV (77%) too low, the 5 splittings on the surface 0.29 eV (31%) too low and the 3 recombinations 0.28 eV (22%) too high. In rev-vdW-DF2, 29 differences between them of over 0.2 eV (0.87 on average) were 58% off, and 86% had the right sign. So rev-vdW-DF2 missed our pass mark (0.2 eV and 25%, with differences under 50% off and 85% right in sign). RPBE met it. Trends between faces are barely tested. No measured case had a halogen, a precursor or a large ligand, or was on Mo or a silicide.", "In all 26 whole reactions that were checked against tabulated enthalpies (of metal halides, carbonyls and RuO₄), all four methods put the way from the gaseous precursor to the film too far uphill, by a mean 1.6 to 1.9 eV a molecule (47% to 57% of the mean size). Their spread doesn't show this error, and how it's shared among the steps is unknown.", "A random 162 steps were searched again on PET-MAD alone, about three times as hard and from another seed. In rev-vdW-DF2 its top was over 0.1 eV lower (about 14% of a typical barrier) in 24, and that much higher in 11. Only 10 of the lower ones were converged saddles that lead to the products, and those were at most 0.5 eV lower.", "As a test of the program alone, VASP made r²SCAN+rVV10 single points on the same structures for 1099 steps of smaller fragments without spin. Its barriers differed from our DFT code's by a mean 0.004 eV (0.6% of their mean size), and by at most 0.03."], "outcome": "The top is a saddle that was converged on DFT's forces, with a negative curvature along its mode. DFT relaxations from its two sides gave the structures before and after it. Those could stop at 0.05 eV/Å, so either may be a shelf and no true minimum.", "top_above_the_reactants_eV": {"rev-vdW-DF2": 0.71, "r²SCAN+rVV10": 0.73, "optB88-vdW": 0.77, "RPBE": 0.97, "range": "0.26 eV, 33% of their mean size (0.06 eV without RPBE)"}, "reaction_energy_eV": {"rev-vdW-DF2": 0.05, "r²SCAN+rVV10": -0.01, "optB88-vdW": 0.08, "RPBE": 0.21, "range": "0.22 eV, of values near zero (0.09 eV without RPBE)", "signs": "too near zero to tell"}, "rates": {"about": "By transition-state theory, at kT/h over the highest in free energy of the top and the two sides, with no tunnelling, diffusion or count of equivalent paths. Where two fragments meet, a constant is per site, and is to be multiplied by both coverages. The adsorbate's atoms vibrate harmonically on a rigid slab, with imaginary modes and those under 50 cm⁻¹ raised to that, which understates the entropy of what is loosely bound.", "°C": [200, 300, 400], "forward": {"rev-vdW-DF2_zero_point_change_to_the_top_eV": -0.16, "rev-vdW-DF2_prefactor_over_the_top_at_300_°C_per_s": "7.4e+11", "log10_rate_constant_per_s": {"rev-vdW-DF2": [6.0, 7.1, 7.8], "r²SCAN+rVV10": [5.8, 6.9, 7.7], "optB88-vdW": [5.4, 6.5, 7.4], "RPBE": [3.2, 4.7, 5.8], "range": [2.8, 2.4, 2.0], "range_without_RPBE": [0.6, 0.6, 0.4]}}, "backward": {"rev-vdW-DF2_zero_point_change_to_the_top_eV": -0.03, "rev-vdW-DF2_prefactor_over_the_top_at_300_°C_per_s": "8.6e+12", "log10_rate_constant_per_s": {"rev-vdW-DF2": [6.2, 7.4, 8.3], "r²SCAN+rVV10": [5.4, 6.8, 7.7], "optB88-vdW": [5.9, 7.2, 8.1], "RPBE": [5.2, 6.6, 7.6], "range": [1.0, 0.8, 0.7], "range_without_RPBE": [0.8, 0.6, 0.6]}}}, "in_rev-vdW-DF2": {"apart": {"Hf(MeCp)*": "Hf to 4 Hf and 2 Si", "Hf(cyclo[C(CH2)CHCHCHCH])*": "Hf to 4 Hf and 2 Si; C to 1 Hf", "H*": "H to 2 Hf"}, "along_the_path": {"before": {"eV_against_the_top_on_the_structures_mesh": -0.7, "parting_C2–H3_Å": 1.1, "bonded": "Hf to 4 Hf and 2 Si"}, "top": {"eV_against_the_top_on_the_structures_mesh": 0.0, "parting_C2–H3_Å": 1.64, "bonded": "Hf to 4 Hf and 2 Si; H to 1 Hf; C to 1 Hf"}, "after": {"eV_against_the_top_on_the_structures_mesh": -0.53, "parting_C2–H3_Å": 2.47, "bonded": "Hf to 3 Hf and 2 Si; H to 2 Hf"}}, "at_the_top": {"bonds_to_the_slab_Å": {"Hf1–Si(s)": [2.58, 2.87], "Hf1–Hf(s)": [3.15, 3.21, 3.28, 3.79], "H3–Hf(s)": [2.16], "C13–Hf(s)": [2.87]}, "own_bonds_Å": {"Hf1–C2": 2.59, "Hf1–H3": 1.97, "Hf1–C6": 2.27, "C2–C6": 1.43, "Hf1–C7": 2.39, "C6–C7": 1.45, "Hf1–C9": 2.59, "C7–C9": 1.42, "Hf1–C11": 2.59, "C9–C11": 1.4, "Hf1–C13": 2.34, "C6–C13": 1.48, "C11–C13": 1.44}, "bader_charge_e": 0.27, "bader_charges_e": {"Hf1": 1.35, "C2": -0.12, "C6": -0.13, "C7": -0.2, "C9": -0.11, "C11": -0.13, "C13": -0.31}, "work_function_eV": {"clean": 4.4, "with_it": 3.75}, "d_band_centre_of_the_bonded_atoms_when_clean_eV": 1.42, "largest_move_of_a_slab_atom_Å": 0.39, "wavenumbers_cm-1": "860i 50 65 76 100 108 119 226 233 276 382 402 573 578 646 713 740 772 788 816 866 879 910 944 971 1031 1067 1112 1187 1237 1266 1372 1390 1414 1435 1458 2908 3008 3092 3124 3135 3143", "structure_Å": "Hf1 0.00 0.00 1.47; C2 1.53 1.61 2.80; H3 1.31 1.45 1.19; H4 1.82 2.63 2.53; H5 2.34 1.00 3.21; C6 0.20 1.37 3.27; C7 -0.20 0.10 3.85; H8 0.42 -0.53 4.48; C9 -1.57 -0.11 3.53; H10 -2.16 -0.98 3.82; C11 -2.04 0.95 2.74; H12 -3.06 1.07 2.38; C13 -0.96 1.87 2.50; H14 -1.08 2.93 2.19; Si(s) -0.35 -0.09 -1.09; Hf(s) -3.01 -0.04 -0.85; Hf(s) 2.06 1.14 -0.81; Hf(s) -0.86 2.45 -0.30; Hf(s) 1.47 -2.11 -0.46; Si(s) -1.23 -2.18 0.07"}}, "run_times": ["a search for a fragment's poses with the learned potential PET-MAD (62 atoms): 438 s on 16 vCPUs (AMD EPYC).", "a search for a step's saddles with the learned potential PET-MAD (62 atoms): 715 s on 16 vCPUs (Intel Xeon).", "rev-vdW-DF2 search for a saddle and its ends in our DFT code, with the learned potential PET-MAD choosing the steps, 2 runs (62 atoms): 733 to 1,795 s each on 16 vCPUs (Intel Xeon).", "rev-vdW-DF2 relaxation of a slab in our DFT code (48 atoms): 69 s on 16 vCPUs (Intel Xeon).", "rev-vdW-DF2 single point on a slab in our DFT code, with a search for lower electronic states, 3 runs (48 to 62 atoms): 46 to 219 s each on 16 vCPUs (AMD EPYC).", "r²SCAN+rVV10 single point on a slab in our DFT code, with a search for lower electronic states, 2 runs (48 to 62 atoms): 94 to 148 s each on 16 vCPUs (AMD EPYC, Intel Xeon).", "optB88-vdW single point on a slab in our DFT code, with a search for lower electronic states, 2 runs (48 to 62 atoms): 44 to 55 s each on 16 vCPUs (AMD EPYC, Intel Xeon).", "RPBE single point on a slab in our DFT code, with a search for lower electronic states, 2 runs (48 to 62 atoms): 33 to 48 s each on 16 vCPUs (AMD EPYC).", "searches for saddles and their ends with a learned potential, and not DFT (62 atoms): 30 s on one shared H100.", "rev-vdW-DF2 force constants of an adsorbate by finite differences in our DFT code, 3 runs (62 atoms): 365 to 698 s each on 16 vCPUs (AMD EPYC, Intel Xeon)."]}